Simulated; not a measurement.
{"formula": "PdAu", "space_group": "Pmma", "property": "Bader charges", "method": {"name": "r²SCAN, with Bader's analysis of the density", "program": "our DFT code", "known_error": "In our tests on over 100 crystals, our DFT code's and VASP's mean charges of an element differed by 0.01 e in the median, and by about 0.3 e at most, in perchlorates, where our DFT code's match a calculation with all the electrons."}, "notes": ["A Bader charge is not an oxidation state: in a salt it's usually smaller, and in an alloy it also counts how the atoms share the space.", "Our own script averages the atoms' charges, and gives any maximum of the density on a bond between two like atoms of a non-metal or metalloid to those atoms.", "Electrons between the atoms, as in an electride, count as an atom's unless the density has a maximum there.", "The values leave out spin–orbit coupling."], "caution": "The crystal's structure or ground state is in some doubt; see the notes after the results.", "structure": {"cell": {"a": 4.71, "b": 2.846, "c": 4.844}, "sites": [["Pd", "2e", 0.25, 0, 0.1764], ["Au", "2f", 0.25, 0.5, 0.6795]], "relaxed_in": "r²SCAN", "starting_structure": "a calculated one from the Alexandria database"}, "values": {"mean_charges_e": {"Pd": 0.09, "Au": -0.09}, "mean_basin_volumes_Å3": {"Pd": 15.1, "Au": 17.4}}, "ground_state": {"method": "r²SCAN", "program": "our DFT code", "energy_above_hull_meV_per_atom": 28, "magnetic_order": "none"}, "notes_on_the_results": {"notes": ["The remaining notes are on the crystal's structure and ground state.", "The crystal lies 28 meV per atom above another structure of this formula, one from our own calculations in space group I4_1/amd."]}, "run_times": {"this_property": ["Our DFT code, r²SCAN single point with Bader charges (4 atoms, 3,200 k-points): 34 s on 4 vCPUs (AMD EPYC)."]}}